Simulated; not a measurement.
{"formula": "C5H18CeClO10", "space_group": "P-1", "property": "effective masses", "method": {"name": "r²SCAN+rVV10 without spin–orbit coupling or phonons, as the bare bands' conductivity masses, averaged over each edge's carriers at 300 K", "program": "The DFT code and BoltzTraP2 26.3.1"}, "notes": ["A carrier's mass is the harmonic mean over directions.", "The distance to the next band is the least at one k-point, among the states within 0.1 eV of the edge.", "A density-of-states mass is that of one band with both spins which would hold as many carriers.", "The moments are held in their order, which a real crystal may have lost at 300 K. Another order, even of nearly the same energy, can halve or double a heavy mass.", "Values are capped at 50 mₑ. A heavier mass is only rough, and the interpolation's noise can make it far too light.", "Coordinates of k are in the reciprocal axes of the conventional cell.", "The remaining notes are on the crystal's structure and ground state.", "r²SCAN leaves the 4f electron of trivalent Ce at the Fermi level, which can make an insulator a metal. A partly filled 4f shell has several states in r²SCAN, and a calculation can end in one that is up to 0.1 eV per atom above the lowest.", "r²SCAN+rVV10 can choose the wrong magnetic order, or give one to a crystal that really has none."], "caution": "Some of these results are doubtful; see the notes after them.", "values": {"electron_mass_mₑ": "over 50", "electron_masses_by_direction_mₑ": {"at 3° from a": "over 50", "at 15° from b": "over 50", "at 5° from the normal to the ab plane": "over 50"}, "electron_density_of_states_mass_mₑ": 26, "effective_density_of_conduction_states_at_300_K_per_cm3": 3.4e+21, "conduction_bottom_at": "zone-boundary point k = (0.5, −0.5, 0)", "distance_to_the_next_conduction_band_of_its_spin_eV": 0.01, "distance_to_the_conduction_bottom_of_the_other_spin_eV": 0.78, "hole_mass_mₑ": "over 50", "hole_masses_by_direction_mₑ": {"at 2° from a": "over 50", "at 4° from c": "over 50", "normal to the ac plane": "over 50"}, "hole_density_of_states_mass_mₑ": 22, "effective_density_of_valence_states_at_300_K_per_cm3": 2.6e+21, "valence_top_at": "zone-boundary point k = (0, 0.5, −0.5)", "distance_to_the_next_valence_band_of_its_spin_eV": 0.01, "distance_to_the_valence_top_of_the_other_spin_eV": "over 3"}, "structure": {"cell": {"a": 7.839, "b": 8.603, "c": 10.346, "alpha": 110.27, "beta": 95.92, "gamma": 103.27}, "sites": [["Ce", "2i", 0.0247, 0.0732, 0.2128], ["H", "2i", 0.0274, 0.4997, 0.2669], ["H", "2i", 0.0447, 0.2421, 0.6987], ["H", "2i", 0.0213, 0.338, 0.5147], ["H", "2i", 0.1189, 0.4399, 0.9174], ["H", "2i", 0.1976, 0.6601, 0.3328], ["H", "2i", 0.2063, 0.4197, 0.4865], ["H", "2i", 0.2313, 0.2029, 0.6898], ["H", "2i", 0.2658, 0.5786, 0.0796], ["H", "2i", 0.3001, 0.7887, 0.6592], ["H", "2i", 0.3183, 0.9383, 0.3252], ["H", "2i", 0.3347, 0.0996, 0.4595], ["H", "2i", 0.3454, 0.9843, 0.6837], ["H", "2i", 0.3179, 0.5608, 0.7857], ["H", "2i", 0.4293, 0.6495, 0.4999], ["H", "2i", 0.433, 0.4777, 0.8876], ["H", "2i", 0.4493, 0.2175, 0.9209], ["H", "2i", 0.486, 0.6355, 0.6441], ["H", "2i", 0.4466, 0.8582, 0.9655], ["C", "2i", 0.1272, 0.7059, 0.9794], ["C", "2i", 0.2169, 0.566, 0.9727], ["C", "2i", 0.3277, 0.213, 0.0932], ["C", "2i", 0.3707, 0.5805, 0.8939], ["C", "2i", 0.4919, 0.2437, 0.0322], ["O", "2i", 0.0564, 0.7048, 0.8622], ["O", "2i", 0.0711, 0.6218, 0.3335], ["O", "2i", 0.0998, 0.3196, 0.4462], ["O", "2i", 0.1159, 0.1669, 0.7136], ["O", "2i", 0.1304, 0.8164, 0.0972], ["O", "2i", 0.1868, 0.0996, 0.0116], ["O", "2i", 0.2666, 0.8954, 0.7051], ["O", "2i", 0.2697, 0.0354, 0.3625], ["O", "2i", 0.3284, 0.2886, 0.2216], ["O", "2i", 0.381, 0.6157, 0.5725], ["Cl", "2i", 0.4922, 0.7684, 0.3431]], "relaxed_in": "r²SCAN+rVV10", "starting_structure": "a measured one from the Crystallography Open Database"}, "ground_state": {"method": "r²SCAN+rVV10", "program": "dft", "energy_above_hull_meV_per_atom": 47, "magnetic_order": "ferromagnetic", "kind_of_order_is_decided_in_this_method": false}, "notes_on_the_results": {"notes": ["The conduction band comes within 0.02 eV of its bottom at the zone-boundary point k = (0, 0.5, −0.5) too.", "Electrons, whose edge lies at the zone-boundary point k = (0.5, −0.5, 0): 4400 mₑ at 3° from a, 15000 at 15° from b and 27000 at 5° from the normal to the ab plane, with a harmonic mean of 9100. Their band comes within 0.02 eV of that edge at the zone-boundary point k = (0, 0.5, −0.5), where the gap counts as direct. Their density-of-states mass, that of one band with both spins which would hold as many carriers as all their valleys do, is 26.3 mₑ. At the edge's own wavevector, the next band of its spin lies 0.01 eV higher. Among the states within 0.1 eV of the edge, that vertical distance is no smaller. The other spin's edge lies about 0.78 eV higher.", "Holes, whose edge lies at the zone-boundary point k = (0, 0.5, −0.5): 3100 mₑ at 2° from a, 21000 at 4° from c and 61000 normal to the ac plane, with a harmonic mean of 7800. Their density-of-states mass, that of one band with both spins which would hold as many carriers as all their valleys do, is 22.0 mₑ. At the edge's own wavevector, the next band of its spin lies 0.01 eV lower. Among the states within 0.1 eV of the edge, that vertical distance is no smaller. The other spin's edge lies about 3.02 eV lower.", "HSE06 puts the conduction bottom at zone-boundary point k = (0.5, −0.5, 0.5), so the electrons' masses may differ from these.", "HSE06 puts the valence top at zone-boundary point k = (0.5, −0.5, 0.5), so the holes' masses may differ from these.", "The gap of these bands, 1.06 eV, is well under HSE06's, 4.47, so their edges may be other states than the real ones, or have other shapes.", "The conduction band may be cerium's 4f, which r²SCAN misplaces.", "The remaining notes are on the crystal's structure and ground state.", "The magnetic order is undecided, since the lowest states are too close to rank with confidence.", "Beside the open 4f shell of trivalent Ce, the gap in r²SCAN+rVV10 usually opens at the 4f levels, and one of this size was typically a third of HSE06's in our tests."], "on_the_method": {"known_error": "We have no test on magnets or on bands as narrow as its electrons' and holes', whose masses depend strongly on the functional, and whose real carriers often hop as small polarons."}}, "run_times": {"this_property": ["r²SCAN+rVV10 single point with band energies, 5 runs (70 atoms, 90 k-points, spin-polarised): from 64 s (bands at 1 k-point) to 4.2 min (bands at 320 k-points) on 16 vCPUs (AMD EPYC), summing to 11 min.", "BoltzTraP2, band interpolation and Boltzmann transport (70 atoms, 8 bands, 50 irreducible k-points): 3 s on 4 vCPUs (AMD EPYC).", "Together these used 2.9 vCPU-hours."]}}